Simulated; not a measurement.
{"formula": "Cu5AuGe", "space_group": "Cmmm", "property": "plasma frequency and Fermi velocity", "method": {"name": "r²SCAN", "program": "The DFT code and BoltzTraP2 26.3.1", "known_error": "In our tests on 28 metals, its plasma frequencies missed the measured ones by 13% in the median and were mostly too high, most of all in the magnets Fe and FeSn, at 1.7 and 2.6 times the measured."}, "notes": ["BoltzTraP2 interpolated the bands from 2464 irreducible k-points. The sums over the Fermi surface are at 300 K, without spin–orbit coupling. The plasma frequency is Drude's, unscreened. All electrons are taken to have one mean free path λ, which isn't calculated. Correlations that make electrons heavier are left out."], "structure": {"cell": {"a": 5.046, "b": 7.401, "c": 5.238}, "sites": [["Cu", "2a", 0, 0, 0], ["Cu", "8m", 0.25, 0.25, 0.2451], ["Au", "2d", 0, 0, 0.5], ["Ge", "2b", 0.5, 0, 0]], "relaxed_in": "r²SCAN", "starting_structure": "a calculated one from the Alexandria database"}, "values": {"plasma_frequency_eV": 6.37, "rms_fermi_velocity_1e5_m_per_s": 7.83, "resistivity_times_mean_free_path_1e-16_ohm_m2": 10.0, "lowest_plasma_frequency_eV": 5.77, "highest_plasma_frequency_eV": 7.31, "resistivity_times_mean_free_path_along_best_axis_1e-16_ohm_m2": 7.63, "resistivity_times_mean_free_path_along_worst_axis_1e-16_ohm_m2": 12.2}, "ground_state": {"method": "r²SCAN", "program": "dft", "energy_above_hull_meV_per_atom": 103, "magnetic_order": "none"}, "notes_on_the_results": {"notes": ["The plasma frequency is 7.31 eV along b, 5.90 along c and 5.77 along a, with a root mean square of 6.37. On their own k-mesh, these sums have 0.35 states per eV and atom at the Fermi level.", "The resistivity times λ is 7.63 × 10⁻¹⁶ Ω m² along b, 11.7 along c and 12.2 along a, with a harmonic mean of 10.0."]}, "run_times": {"this_property": ["r²SCAN single point with band energies (7 atoms, 480 k-points, bands at 150 k-points): 28 s on 4 vCPUs (Intel Xeon).", "r²SCAN single point with band energies, 8 runs (7 atoms, 480 k-points): from 8 s (bands at 345 k-points) to 16 s (bands at 822 k-points) on 16 vCPUs, summing to 92 s.", "BoltzTraP2, band interpolation and Boltzmann transport, 4 runs (7 atoms, 5 bands): from 8 s (150 irreducible k-points) to 36 s (2,464 irreducible k-points) on 4 vCPUs (AMD EPYC), summing to 63 s.", "Together these used 31 vCPU-minutes."]}}